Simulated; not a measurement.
{"formula": "YHf2N3", "space_group": "Immm", "property": "plasma frequency and Fermi velocity", "method": {"name": "r²SCAN", "program": "The DFT code and BoltzTraP2 26.3.1", "known_error": "In our tests on 28 metals, its plasma frequencies missed the measured ones by 13% in the median and were mostly too high, most of all in the magnets Fe and FeSn, at 1.7 and 2.6 times the measured."}, "notes": ["BoltzTraP2 interpolated the bands from 1173 irreducible k-points. The sums over the Fermi surface are at 300 K, without spin–orbit coupling. The plasma frequency is Drude's, unscreened. All electrons are taken to have one mean free path λ, which isn't calculated. Correlations that make electrons heavier are left out."], "caution": "The crystal's structure or ground state is in some doubt; see the notes after the results.", "structure": {"cell": {"a": 3.26, "b": 4.648, "c": 9.838}, "sites": [["Y", "2a", 0, 0, 0], ["Hf", "4i", 0, 0, 0.3346], ["N", "2d", 0.5, 0, 0.5], ["N", "4j", 0.5, 0, 0.1782]], "relaxed_in": "r²SCAN", "starting_structure": "a calculated one from the Alexandria database"}, "values": {"plasma_frequency_eV": 7.19, "rms_fermi_velocity_1e5_m_per_s": 10.1, "resistivity_times_mean_free_path_1e-16_ohm_m2": 9.79, "lowest_plasma_frequency_eV": 6.92, "highest_plasma_frequency_eV": 7.4, "resistivity_times_mean_free_path_along_best_axis_1e-16_ohm_m2": 9.33, "resistivity_times_mean_free_path_along_worst_axis_1e-16_ohm_m2": 10.5}, "ground_state": {"method": "r²SCAN", "program": "dft", "energy_above_hull_meV_per_atom": 51, "magnetic_order": "none"}, "notes_on_the_results": {"notes": ["The plasma frequency is 7.40 eV along b, 7.25 along a and 6.92 along c, with a root mean square of 7.19. On their own k-mesh, these sums have 0.24 states per eV and atom at the Fermi level.", "The resistivity times λ is 9.33 × 10⁻¹⁶ Ω m² along b, 9.59 along a and 10.5 along c, with a harmonic mean of 9.79.", "The remaining notes are on the crystal's structure and ground state.", "Another structure of this formula, one from OQMD in space group P-3m1, lies 35 meV per atom below the crystal."]}, "run_times": {"this_property": ["r²SCAN single point with band energies, 3 runs (6 atoms, 560 k-points): from 12 s (bands at 159 k-points) to 18 s (bands at 320 k-points) on 4 vCPUs (AMD EPYC), summing to 48 s.", "r²SCAN single point with band energies, 2 runs (6 atoms, 560 k-points): 12 s (bands at 438 k-points) and 12 s (bands at 1,173 k-points) on 16 vCPUs (AMD EPYC).", "BoltzTraP2, band interpolation and Boltzmann transport, 3 runs (6 atoms, 3 bands): from 10 s (159 irreducible k-points) to 15 s (1,173 irreducible k-points) on 4 vCPUs (Intel Xeon), summing to 35 s.", "Together these used 12 vCPU-minutes."]}}